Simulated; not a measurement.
{"series": "Capture at the (+1/0) level of interstitials in wurtzite ZnO", "what_changes": "the atom that is put in", "about": "These values are gathered from the members' own records, and the series may have further members that aren't given here. A pair of members is compared in the methods that have both. The methods disagree on it if two put it in opposite orders, each by more than any stated margin, and it's otherwise too close to tell if one is within that margin. Signs are counted likewise. A percentage is null where the mean size is within the margin. Agreement between methods doesn't show that they're right.", "quantities": [{"quantity": "the level above the valence band, in eV", "methods_and_checks": ["DFT, in supercells of 120 to 224 sites, with the screened hybrid HSE06, r²SCAN with 1/ε∞ of exact exchange (DD-r²SCAN), the middle-range hybrid HISS and plain r²SCAN. Each has its own band edges and its own curves, along the line between the two charges' minima. A small v is a vacancy. HSE06's levels passed their lab check, missing 55 measured ones, mostly in Si, Ge and GaN, by 0.13 eV on average (10% of the gap), while HISS's and r²SCAN's failed it. HSE06's differences within a host missed by 0.14 eV, nearly their own mean size, its only three in oxides were about 0.4 eV too shallow, and no gate oxide or silicon nitride was checked."], "members": [{"member": "N_i", "HSE06": 2.01, "DD-r²SCAN": 2.46, "HISS": 2.45, "r²SCAN": 1.14}, {"member": "O_i", "note": "It's outside the gap in r²SCAN.", "HSE06": 0.66, "DD-r²SCAN": 1.04, "HISS": 1.04}]}, {"quantity": "the mean of the two charges' relaxation energies, in eV", "methods_and_checks": ["DFT, in supercells of 120 to 224 sites, with the screened hybrid HSE06, r²SCAN with 1/ε∞ of exact exchange (DD-r²SCAN), the middle-range hybrid HISS and plain r²SCAN. Each has its own band edges and its own curves, along the line between the two charges' minima. A small v is a vacancy. These missed their lab check: 20 in HSE06, mostly in GaN, were too large by 0.17 eV on average (53% of their mean), as an offset and not a factor, though changes within a host were good to 28%."], "members": [{"member": "N_i", "note": "HSE06's, DD-r²SCAN's and r²SCAN's rest on an extended curve.", "HSE06": 1.16, "DD-r²SCAN": 1.23, "HISS": 1.31, "r²SCAN": 0.92}, {"member": "O_i", "note": "HSE06's and r²SCAN's rest on an extended curve.", "HSE06": 1.16, "DD-r²SCAN": 1.21, "HISS": 1.34}]}, {"quantity": "the classical barrier to capturing an electron, in eV, where the level is in the gap and the curves give one under 2.5", "methods_and_checks": ["DFT, in supercells of 120 to 224 sites, with the screened hybrid HSE06, r²SCAN with 1/ε∞ of exact exchange (DD-r²SCAN), the middle-range hybrid HISS and plain r²SCAN. Each has its own band edges and its own curves, along the line between the two charges' minima. A small v is a vacancy. These missed their lab check: half of 16 in HSE06 were 0.12 to 2.3 eV where the measured activation energy is under 0.09, so a high one doesn't show that the real capture is slow."], "members": [{"member": "N_i", "note": "DD-r²SCAN's and r²SCAN's rest on an extended curve.", "HSE06": 0.09, "DD-r²SCAN": 0.03, "HISS": 0.02}, {"member": "O_i", "HSE06": 0.05}]}, {"quantity": "the classical barrier to capturing a hole, in eV, where the level is in the gap and the curves give one under 2.5", "methods_and_checks": ["DFT, in supercells of 120 to 224 sites, with the screened hybrid HSE06, r²SCAN with 1/ε∞ of exact exchange (DD-r²SCAN), the middle-range hybrid HISS and plain r²SCAN. Each has its own band edges and its own curves, along the line between the two charges' minima. A small v is a vacancy. These missed their lab check: half of 16 in HSE06 were 0.12 to 2.3 eV where the measured activation energy is under 0.09, so a high one doesn't show that the real capture is slow."], "members": [{"member": "N_i", "note": "r²SCAN's rests on an extended curve.", "r²SCAN": 0.02}, {"member": "O_i", "note": "HSE06's rests on an extended curve.", "HSE06": 0.04, "DD-r²SCAN": 0.0, "HISS": 0.01}]}]}